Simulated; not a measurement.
{"formula": "MnIr0.5Rh0.5", "space_group": "Pm-3m", "property": "random alloy", "of": {"alloy": "MnIr1-xRhx", "x": 0.5}, "method": {"name": "r²SCAN on a special quasirandom cell of 64 atoms, at 0 K and without the entropy of mixing", "program": "The DFT code, and icet 4.0 for the arrangement", "known_error": "We have no test on such alloys, and in our tests on eight alloys of two metals, the mixing energy missed the measured or fitted one by 17 meV per atom on average, and by 48 in Cu–Au."}, "notes": ["In our tests on small cells of metals, the k-points left errors of up to 4 meV per atom in the mixing energy. That couldn't be checked here, and the error may be larger.", "The cell's spins were started in the antiferromagnetic order that was found for MnRh. No other start was tried, so a lower state may exist, and a real alloy's spins may be disordered. The mixing energy is taken from each end member's own lowest state, which for MnIr is antiferromagnetic.", "In our tests on metals, r²SCAN made strong magnets' moments 14% too large on average, and gave moments to many that have no magnetic order, which can also shift a mixing energy.", "The distances are means over each shared site's 8 nearest atoms.", "The formation energy is relative to antiferromagnetic δ-Mn (lower in r²SCAN than its usual form), fcc Rh and fcc Ir."], "values": {"mixing_energy_meV_per_atom": 44.8, "interaction_parameter_eV_per_shared_site": 0.359, "formation_energy_eV_per_atom": -0.401, "net_spin_moment_μB_per_atom": 0.0, "mean_sizes_of_spin_moments_in_atomic_spheres_μB": {"Mn": 3.8, "Rh": 0.19, "Ir": 0.11}, "density_g_per_cm3": 12.06, "volume_Å3_per_atom": 13.94, "volume_above_vegards_law_percent": 0.7, "mean_nearest_neighbour_distances_Å": {"Mn–Ir": 2.63, "Mn–Rh": 2.62}}, "structure": {"cell": {"a": 3.032}, "sites": [["Mn", "1a", 0, 0, 0], [{"Ir": 0.5, "Rh": 0.5}, "1b", 0.5, 0.5, 0.5]], "relaxed_in": "r²SCAN", "starting_structure": "one between the relaxed MnIr and MnRh, both begun in the structure of MnIr, which is a measured one from the Crystallography Open Database"}, "ground_state": {"method": "r²SCAN", "program": "dft", "energy_above_hull_meV_per_atom": 45}, "notes_on_the_results": {"notes": ["MnRh relaxes far from this structure, into space group Pm-3m, and the mixing energy and Vegard's law are taken from that form.", "Spin–orbit coupling is left out, though it is strong on Ir and Rh, and can change or remove the moments, and with them the order and any gap.", "The structure is the supercell's average, in MnIr's symmetry, and the atoms lie up to 0.04 Å from its sites. A learned potential took the relaxation's first steps, and DFT finished it.", "Another structure of this formula, one from the Materials Project in space group Fm-3m, lies 11 meV per atom below the crystal. That structure has a formation energy of −0.412 eV per atom and 14.0 Å³ per atom, and is listed with 4 atoms in its primitive cell. On its own mesh of k-points, that structure's gap is zero in r²SCAN."]}, "run_times": {"this_property": ["r²SCAN single point, 23 runs (spin-polarised): from 5 s (2 atoms, 360 k-points) to 12 s (4 atoms, 1,458 k-points, light settings) on 4 vCPUs, summing to 3.2 min.", "r²SCAN single point (8 atoms, 800 k-points, spin-polarised, light settings): 12 s on 16 vCPUs (AMD EPYC).", "r²SCAN relaxation, 7 runs (spin-polarised): from 9 s (2 atoms, 3,168 k-points, 5 steps) to 25 s (2 atoms, 7,260 k-points, 4 steps) on 4 vCPUs, summing to 1.8 min.", "r²SCAN relaxation, 6 runs (spin-polarised): from 12 s (8 atoms, 375 k-points, 2 steps) to 22 s (8 atoms, 375 k-points, 7 steps) on 16 vCPUs (AMD EPYC), summing to 92 s.", "r²SCAN single point (2 atoms, 2,560 k-points, spin-polarised, light settings): 8 s on 4 vCPUs (AMD EPYC).", "r²SCAN single point with band energies (4 atoms, 3,744 k-points, bands at 354 k-points, spin-polarised): 6 s on 16 vCPUs (AMD EPYC).", "r²SCAN single point with density of states (4 atoms, 2,662 k-points, spin-polarised): 16 s on 4 vCPUs (AMD EPYC).", "r²SCAN+SOC single point with density of states (4 atoms, 2,662 k-points): 66 s on 16 vCPUs (AMD EPYC).", "The learned potential PET-OMat, first guess at the structure, which DFT may not use (2 atoms): 7 s on 4 vCPUs (Intel Xeon).", "r²SCAN single point, 16 runs (spin-polarised): from 5 s (2 atoms, 320 k-points) to 17 s (4 atoms, 1,458 k-points, light settings) on 4 vCPUs (AMD EPYC), summing to 2.7 min.", "r²SCAN single point, 3 runs (spin-polarised): from 13 s (8 atoms, 768 k-points, light settings) to 9.1 min (64 atoms, 120 k-points) on 16 vCPUs (AMD EPYC), summing to 10 min.", "r²SCAN relaxation, 4 runs (spin-polarised): from 10 s (2 atoms, 1,152 k-points, 2 steps) to 22 s (2 atoms, 3,168 k-points, 7 steps) on 4 vCPUs (AMD EPYC), summing to 63 s.", "r²SCAN relaxation, 10 runs (spin-polarised): from 10 s (4 atoms, 700 k-points, 4 steps) to 6.0 min (64 atoms, 48 k-points, 5 steps) on 16 vCPUs (AMD EPYC), summing to 9.3 min.", "r²SCAN single point with band energies (8 atoms, 2,048 k-points, bands at 213 k-points, spin-polarised): 27 s on 16 vCPUs (AMD EPYC).", "The learned potential PET-OMat, relaxations of the shaken end members, with the choice of their supercell (64 atoms): 15 s on 4 vCPUs (Intel Xeon).", "icet and the learned potential PET-OMat, search for a special quasirandom structure, and its relaxation to start DFT from (64 atoms): 26 s on 4 vCPUs (Intel Xeon).", "Together these used 6.8 vCPU-hours.", "Of these, the runs added for a random alloy's supercell (methods run: r²SCAN, a learned potential) used 6.5 vCPU-hours.", "A calculation may also rest on runs that weren't added for it.", "Its runs, timed or not, include those on its pure end members."]}}